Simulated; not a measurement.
{"formula": "HgSe", "space_group": "P3_221", "property": "core-level binding energy in X-ray photoemission", "of": {"line": "Hg 4f7/2"}, "method": {"name": "HSE06 without the valence electrons' spin–orbit coupling, with a core electron taken out of one atom in a supercell of 54 atoms, and the valence electrons relaxed (ΔSCF)", "program": "dft", "known_error": "In our tests without moments, this calculation in HSE06 put 15 measured lines of elements past Ti too low by 0.4 to 2.8 eV, so only differences between one element's crystals should be set against measurements."}, "notes": ["The hole leaves the supercell charged. The DFT code adds 0.18 eV for its periodic images, with the electrons' permittivity of 9.3 to 11.8 that it gives in r²SCAN.", "Counted from the valence band's top, an energy tells as much of that top as of the atom's charge, and a spectrum that is counted from the Fermi level would lie higher.", "The energies are the calculation's own, with no measured line to set their scale. In the supercell, the DFT code's search for a lower state of the electrons was off. Satellites, vibrations and surfaces are left out.", "The remaining notes are on the crystal's structure and ground state.", "Without spin–orbit coupling, a narrow gap in r²SCAN+rVV10 of a compound of Sb, Te, Hg or Tl can be too wide as well as too narrow."], "values": {"binding_energy_from_the_valence_band_top_eV": 98.36, "counted_from": "the valence band's top"}, "structure": {"cell": {"a": 4.299, "c": 9.793}, "sites": [["Hg", "3a", 0.3041, 0, "2/3"], ["Se", "3b", 0.4857, 0, "1/6"]], "relaxed_in": "r²SCAN+rVV10", "starting_structure": "a calculated one from the Materials Project"}, "ground_state": {"method": "r²SCAN+rVV10", "program": "dft", "energy_above_hull_meV_per_atom": 0, "magnetic_order": "none"}, "notes_on_the_results": {"notes": ["The same calculation in plain r²SCAN gives 99.66 eV. Part of that difference is the core's own, and alike in all of the element's crystals."]}, "run_times": {"this_property": ["HSE06 single point (6 atoms, 81 k-points): 21 s on 16 vCPUs (AMD EPYC).", "r²SCAN DFPT permittivity and Born charges with their ground state (6 atoms, 243 k-points, further k-points of its own for the field's response): 16 s on 16 vCPUs (AMD EPYC).", "pydefect, image-charge correction: 2 s on 4 vCPUs (AMD EPYC).", "HSE06 ΔSCF core-level binding energy from a ground state and a spin-polarised core-hole run (54 atoms, 9 k-points): 87 min on 32 vCPUs (Intel Xeon).", "r²SCAN+rVV10 single point (6 atoms, 81 k-points): 8 s on 4 vCPUs (AMD EPYC).", "r²SCAN single point (6 atoms, 81 k-points): 6 s on 4 vCPUs (AMD EPYC).", "r²SCAN ΔSCF core-level binding energy from a ground state and a spin-polarised core-hole run (54 atoms, 9 k-points): 3.1 min on 16 vCPUs (AMD EPYC).", "Together these used 47 vCPU-hours."]}}